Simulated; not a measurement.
{"formula": "SiP2O7", "space_group": "Pa-3", "property": "the electronic and static permittivities, Born charges and optical vibrations at Γ", "method": {"name": "the dielectric response, starting from the crystal as relaxed in r²SCAN+D3", "program": "our DFT code", "run_in": "r²SCAN+D3", "as_run": ["Our DFT code calculated the response to a field and the vibrations at Γ by perturbation theory in r²SCAN+D3, for the relaxed crystal."], "by_quantity": ["birefringence: r²SCAN+D3, of the electrons alone, at long wavelengths; in size", "refractive index: r²SCAN+D3, of the electrons alone, at long wavelengths"], "in_general": "Perturbation theory gives the electronic permittivity and, except in most magnets, the Born charges. Where it can't take the ground state's functional, another stands in. Harmonic vibrations give the ions' part. Against measurements, r²SCAN's electronic permittivity was typically 5% off (HSE06's 2%), at worst 31% high or 66% low, and the top frequency 3%. Across 120 crystals, r²SCAN's static permittivity was typically 4% off below 20, and 21% above. Our DFT code gives the electrons' response and force constants. A repeat uses VASP. Our own scripts take slopes where runs give only forces or Berry phases, impose symmetry and sum rules, find the modes, and apply Gonze and Lee's formulas.", "caveats": ["This is the small average cell, with straight P–O–P links. The real cubic crystal has a cell 27 times as large, in which most are bent."]}, "notes": ["Our DFT code calculated the response to a field and the vibrations at Γ by perturbation theory in r²SCAN+D3, for the relaxed crystal."], "values": {"electronic_permittivity": 2.58, "static_permittivity": 6.4, "refractive_index": 1.607, "birefringence": 0, "lowest_optical_vibration_at_Γ_in_cm⁻¹": 96, "highest_vibration_at_Γ_without_the_longitudinal_shift_in_cm⁻¹": 1368, "highest_vibration_at_Γ_with_the_longitudinal_shift_in_cm⁻¹": 1368}, "structure": {"cell": {"a": 7.639}, "sites": [["Si", "4a", 0, 0, 0], ["P", "8c", 0.3801, 0.3801, 0.3801], ["O", "4b", 0.5, 0.5, 0.5], ["O", "24d", 0.0613, 0.6935, 0.3954]], "relaxed_in": "r²SCAN+D3", "starting_structure": "a calculated one from the Materials Project"}, "notes_on_the_results": {"notes": ["Electronic permittivity ε∞, with the ions held: 2.58. Well below the gap and above the vibrations, the mean gives a refractive index of 1.607.", "Born charges in e, as means over directions: Si +4.54, P +3.92, O1 −1.93 (principal values −3.95, −0.91 and −0.91), O2 −1.74 (principal values −3.02, −1.13 and −1.08).", "Static permittivity, with the ions free and the cell held: 6.42. Of the 3.84 that the ions add to the mean, 1.78 comes from the vibration at 445 cm⁻¹ (kinetic energy 56% O and 37% Si), 1.02 from that at 451 cm⁻¹ (66% O, 18% Si and 16% P) and 0.36 from that at 1209 cm⁻¹ (68% O and 31% P). The polar vibrations' mean frequency, weighted by what each adds and taken over inverse squares, is 444 cm⁻¹. That leaves out those under 143 cm⁻¹, which together add only 0.05.", "Optical vibrations at Γ, without the longitudinal shift, run from 96 to 1368 cm⁻¹, and number 117. The lowest one's kinetic energy is 99% O, and the highest one's 70% O and 30% P. With the field that a long polar wave brings, the polar vibrations reach 1353 cm⁻¹ at most, so the highest frequency is still the 1368 of one that isn't polar."]}, "run_times": {"this_calculation": ["Our DFT code, r²SCAN+D3 DFPT Γ-point phonons, permittivity and Born charges with their ground state (40 atoms, 3×3×3 k-mesh, 3×3×3 k-mesh for the density and further k-points of its own for the field's response): 54 s on 16 vCPUs (AMD EPYC)."]}}